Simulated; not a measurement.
{"series": "Ions by the loss of H from GeHMeₙCl, in the gas", "what_changes": "the number of Me ligands, n", "about": "These values are gathered from the members' own records, and the series may have further members that aren't given here. A pair of members is compared in the methods that have both. The methods disagree on it if two put it in opposite orders, each by more than any stated margin, and it's otherwise too close to tell if one is within that margin. Signs are counted likewise. A percentage is null where the mean size is within the margin. Agreement between methods doesn't show that they're right.", "quantities": [{"quantity": "the threshold at 0 K of dissociative attachment, with the electron on what is lost, in eV", "methods_and_checks": ["A threshold is the least energy that an electron has to bring for the parts at rest, with no barrier or resonance calculated, and a negative one means that the step gives out energy. Single points in PySCF, in a triple-zeta basis with diffuse functions (quadruple zeta for CCSD(T)), on ωB97X-D3(BJ) structures, with a shared spin–orbit shift and, unless the value is vertical, zero-point energy. A member may never have been made. Each ion has the lowest form that any start reached. Other isomers weren't searched for, and may lie lower. Thresholds of attachment aren't checked against measurements."], "members": [{"member": "e⁻ + GeHCl → GeCl + H⁻", "ωB97M-V": 2.01, "PBE0-D3(BJ)": 2.09, "r²SCAN-D4": 2.04, "B2GP-PLYP-D3(BJ)": 2.19, "CCSD(T)": 2.08}, {"member": "e⁻ + GeHMeCl → GeMeCl + H⁻", "ωB97M-V": 1.01, "PBE0-D3(BJ)": 1.26, "r²SCAN-D4": 1.28, "B2GP-PLYP-D3(BJ)": 1.28, "CCSD(T)": 1.11}, {"member": "e⁻ + GeHMe2Cl → GeMe2Cl + H⁻", "ωB97M-V": 2.75, "PBE0-D3(BJ)": 2.81, "r²SCAN-D4": 2.72, "B2GP-PLYP-D3(BJ)": 2.96, "CCSD(T)": 2.87}], "agreement": {"margin": 0.05, "all methods": {"on_each_member's_sign": {"agree": 3, "disagree": 0}, "on_each_pair's_order": {"agree": 3, "disagree": 0}}, "PBE0-D3(BJ) against ωB97M-V": {"on_each_member's_sign": {"agree": 3, "disagree": 0}, "on_each_pair's_order": {"agree": 3, "disagree": 0}, "mean_difference": 0.13, "mean_absolute_difference_as_percent_of_the_mean_size": 6.8, "mean_absolute_difference_in_changes_between_members_as_percent_of_their_mean_size": 10.9}, "r²SCAN-D4 against ωB97M-V": {"on_each_member's_sign": {"agree": 3, "disagree": 0}, "on_each_pair's_order": {"agree": 3, "disagree": 0}, "mean_difference": 0.09, "mean_absolute_difference_as_percent_of_the_mean_size": 5.7, "mean_absolute_difference_in_changes_between_members_as_percent_of_their_mean_size": 17.2}, "B2GP-PLYP-D3(BJ) against ωB97M-V": {"on_each_member's_sign": {"agree": 3, "disagree": 0}, "on_each_pair's_order": {"agree": 3, "disagree": 0}, "mean_difference": 0.22, "mean_absolute_difference_as_percent_of_the_mean_size": 11.4, "mean_absolute_difference_in_changes_between_members_as_percent_of_their_mean_size": 5.2}, "CCSD(T) against ωB97M-V": {"on_each_member's_sign": {"agree": 3, "disagree": 0}, "on_each_pair's_order": {"agree": 3, "disagree": 0}, "mean_difference": 0.0967, "mean_absolute_difference_as_percent_of_the_mean_size": 5.0, "mean_absolute_difference_in_changes_between_members_as_percent_of_their_mean_size": 2.9}}}, {"quantity": "the threshold at 0 K of dissociative ionisation, in eV", "methods_and_checks": ["A threshold is the least energy that an electron has to bring for the parts at rest, with no barrier or resonance calculated, and a negative one means that the step gives out energy. Single points in PySCF, in a triple-zeta basis with diffuse functions (quadruple zeta for CCSD(T)), on ωB97X-D3(BJ) structures, with a shared spin–orbit shift and, unless the value is vertical, zero-point energy. A member may never have been made. Each ion has the lowest form that any start reached. Other isomers weren't searched for, and may lie lower. The check that follows covers only the members that are marked as within it. On 16 measured thresholds of dissociative ionisation (of halomethanes, three hydrides and three carbonyls), ωB97M-V is off by a mean of 0.25 eV (2.1%), which passes the limit of 3% that was set beforehand, as do its trends."], "members": [{"member": "e⁻ + GeHCl → GeCl⁺ + H + 2 e⁻", "ωB97M-V": 10.08, "PBE0-D3(BJ)": 10.1, "r²SCAN-D4": 10.19, "B2GP-PLYP-D3(BJ)": 10.04, "CCSD(T)": 10.17}, {"member": "e⁻ + GeHMeCl → GeMeCl⁺ + H + 2 e⁻", "ωB97M-V": 10.56, "PBE0-D3(BJ)": 10.52, "r²SCAN-D4": 10.59, "B2GP-PLYP-D3(BJ)": 10.53, "CCSD(T)": 10.7}, {"member": "e⁻ + GeHMe2Cl → GeMe2Cl⁺ + H + 2 e⁻", "ωB97M-V": 10.4, "PBE0-D3(BJ)": 10.31, "r²SCAN-D4": 10.39, "B2GP-PLYP-D3(BJ)": 10.36, "CCSD(T)": 10.53}], "agreement": {"margin": 0.05, "all methods": {"on_each_member's_sign": {"agree": 3, "disagree": 0}, "on_each_pair's_order": {"agree": 3, "disagree": 0}}, "PBE0-D3(BJ) against ωB97M-V": {"on_each_member's_sign": {"agree": 3, "disagree": 0}, "on_each_pair's_order": {"agree": 3, "disagree": 0}, "mean_difference": -0.0367, "mean_absolute_difference_as_percent_of_the_mean_size": 0.5, "mean_absolute_difference_in_changes_between_members_as_percent_of_their_mean_size": 22.9}, "r²SCAN-D4 against ωB97M-V": {"on_each_member's_sign": {"agree": 3, "disagree": 0}, "on_each_pair's_order": {"agree": 3, "disagree": 0}, "mean_difference": 0.0433, "mean_absolute_difference_as_percent_of_the_mean_size": 0.5, "mean_absolute_difference_in_changes_between_members_as_percent_of_their_mean_size": 25.0}, "B2GP-PLYP-D3(BJ) against ωB97M-V": {"on_each_member's_sign": {"agree": 3, "disagree": 0}, "on_each_pair's_order": {"agree": 3, "disagree": 0}, "mean_difference": -0.0367, "mean_absolute_difference_as_percent_of_the_mean_size": 0.4, "mean_absolute_difference_in_changes_between_members_as_percent_of_their_mean_size": 2.1}, "CCSD(T) against ωB97M-V": {"on_each_member's_sign": {"agree": 3, "disagree": 0}, "on_each_pair's_order": {"agree": 3, "disagree": 0}, "mean_difference": 0.12, "mean_absolute_difference_as_percent_of_the_mean_size": 1.2, "mean_absolute_difference_in_changes_between_members_as_percent_of_their_mean_size": 10.4}}}, {"quantity": "the threshold at 0 K of dissociative attachment, with the electron on what remains, in eV", "methods_and_checks": ["A threshold is the least energy that an electron has to bring for the parts at rest, with no barrier or resonance calculated, and a negative one means that the step gives out energy. Single points in PySCF, in a triple-zeta basis with diffuse functions (quadruple zeta for CCSD(T)), on ωB97X-D3(BJ) structures, with a shared spin–orbit shift and, unless the value is vertical, zero-point energy. A member may never have been made. Each ion has the lowest form that any start reached. Other isomers weren't searched for, and may lie lower. Thresholds of attachment aren't checked against measurements."], "members": [{"member": "e⁻ + GeHCl → GeCl⁻ + H", "ωB97M-V": 1.55, "PBE0-D3(BJ)": 1.35, "r²SCAN-D4": 1.32, "B2GP-PLYP-D3(BJ)": 1.46, "CCSD(T)": 1.5}, {"member": "e⁻ + GeHMeCl → GeMeCl⁻ + H", "ωB97M-V": 0.81, "PBE0-D3(BJ)": 0.8, "r²SCAN-D4": 0.84, "B2GP-PLYP-D3(BJ)": 0.81, "CCSD(T)": 0.83}, {"member": "e⁻ + GeHMe2Cl → GeMe2Cl⁻ + H", "ωB97M-V": 1.46, "PBE0-D3(BJ)": 1.48, "r²SCAN-D4": 1.48, "B2GP-PLYP-D3(BJ)": 1.49, "CCSD(T)": 1.53}], "agreement": {"margin": 0.05, "all methods": {"on_each_member's_sign": {"agree": 3, "disagree": 0}, "on_each_pair's_order": {"agree": 2, "disagree": 1}}, "PBE0-D3(BJ) against ωB97M-V": {"on_each_member's_sign": {"agree": 3, "disagree": 0}, "on_each_pair's_order": {"agree": 2, "disagree": 1}, "mean_difference": -0.0633, "mean_absolute_difference_as_percent_of_the_mean_size": 6.0, "mean_absolute_difference_in_changes_between_members_as_percent_of_their_mean_size": 29.7}, "r²SCAN-D4 against ωB97M-V": {"on_each_member's_sign": {"agree": 3, "disagree": 0}, "on_each_pair's_order": {"agree": 2, "disagree": 1}, "mean_difference": -0.06, "mean_absolute_difference_as_percent_of_the_mean_size": 7.3, "mean_absolute_difference_in_changes_between_members_as_percent_of_their_mean_size": 35.1}, "B2GP-PLYP-D3(BJ) against ωB97M-V": {"on_each_member's_sign": {"agree": 3, "disagree": 0}, "on_each_pair's_order": {"agree": 2, "disagree": 0, "too_close_to_tell": 1}, "mean_difference": -0.02, "mean_absolute_difference_as_percent_of_the_mean_size": 3.1, "mean_absolute_difference_in_changes_between_members_as_percent_of_their_mean_size": 16.2}, "CCSD(T) against ωB97M-V": {"on_each_member's_sign": {"agree": 3, "disagree": 0}, "on_each_pair's_order": {"agree": 2, "disagree": 0, "too_close_to_tell": 1}, "mean_difference": 0.0133, "mean_absolute_difference_as_percent_of_the_mean_size": 3.7, "mean_absolute_difference_in_changes_between_members_as_percent_of_their_mean_size": 16.2}}}]}